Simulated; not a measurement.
{"formula": "CaGaO(BO3)", "space_group": "Ccc2", "property": "point defect", "of": {"defect": "Si on B's site"}, "method": {"name": "r²SCAN supercell at one k-point, searched from several starting structures in PBEsol, corrected for its size, and set against HSE06's band edges", "program": "VASP 6.6.1, with our DFT code for the band edges and the permittivity, and pydefect 0.10.1 for the correction"}, "notes": ["Charges from +1 to −1 were calculated, in a supercell of 84 atoms whose images lie 10.2 Å apart. There, at one mean-value k-point, away from Γ, VASP relaxed eleven defect structures with PBEsol, and then, with r²SCAN, the best at each charge that the defect held. A relaxation stops, often at its first step in the second functional, once it is predicted to gain under 4 meV more in the first or 8 meV in the second, and that gain is counted. One that runs out of steps may have up to 50 meV left. The size correction (after Kumagai and Oba) uses a static permittivity of 5.7 to 8.0 by axis.", "The remaining notes are on the crystal's structure and ground state.", "The gap in r²SCAN is typically 20 to 30% too narrow, by our tests."], "caution": "Some of these results are doubtful; see the notes after them.", "structure": {"cell": {"a": 8.302, "b": 15.485, "c": 5.846}, "sites": [["Ca", "8d", 0.1421, 0.0909, 0], ["Ga", "8d", 0.0178, 0.2941, 0.2731], ["B", "8d", 0.24, 0.3917, 0.5401], ["O", "8d", 0.0368, 0.2288, 0.0182], ["O", "8d", 0.129, 0.0569, 0.5735], ["O", "8d", 0.1528, 0.3701, 0.7333], ["O", "8d", 0.1971, 0.3641, 0.3229]], "relaxed_in": "r²SCAN", "starting_structure": "a measured one from the Crystallography Open Database"}, "values": {"host_band_gap_eV": 5.86, "stable_charges": [1, 0, -1], "transition_levels": [{"charges": "+1/0", "above_valence_band_eV": 4.72, "below_conduction_band_eV": 1.14}, {"charges": "0/-1", "above_valence_band_eV": 4.99, "below_conduction_band_eV": 0.86}], "formation_energy_with_fermi_level_at_valence_band_top_eV": {"+1": -2.27, "0": 2.45, "-1": 7.44}, "formation_energy_with_fermi_level_in_mid_gap_eV": 0.66, "growth_for_these_energies": {"favours_the_defect": "most", "chemical_potentials_from_elements_at_0_K_eV": {"Si": -2.77, "B": -1.75}, "in_equilibrium_with": ["the phases into which the crystal would decompose, in its place", "solid Ga₂O₃ from the Materials Project", "solid Ca₂B₂O₅ from the Materials Project", "solid GaO from our own calculations", "solid Ca₃Ga₂Si₃O₁₂ from the Materials Project"]}, "unpaired_electrons": {"+1": 0, "0": 1, "-1": 0}, "capture_of_a_carrier": {"charge_before": 0, "captures": "hole", "zero_phonon_line_eV": 4.72, "relaxation_energy_eV": 2.18, "mean_phonon_energy_meV": 59, "huang_rhys_factor": 37.2, "classical_barrier_to_nonradiative_capture_eV": 0.74, "emission_peak_if_radiative_eV": 2.54, "emission_width_at_300_K_eV": 0.93}}, "ground_state": {"method": "r²SCAN", "program": "our DFT code", "energy_above_hull_meV_per_atom": 10, "magnetic_order": "none"}, "notes_on_the_results": {"notes": ["Aligned by the mean electrostatic potential, HSE06's valence-band top lies 0.81 eV below r²SCAN's, and its conduction-band bottom 0.38 eV above r²SCAN's, whose gap is 4.66 eV with the supercell's settings. Unless it is said below, a deep level stays put while those edges move, so its depth changes by that edge's shift.", "At a charge of +1, it has 4 O at 1.59 to 1.74 Å, where B had 3 O at 1.38 Å, and lies 0.8 Å off the site. At a charge of 0, with one unpaired electron and 50% of the atoms' spin on one Ga and one O, it has 4 O at 1.60 to 1.66 Å, where B had 3 O at 1.38 Å, and lies 0.5 Å off the site, and one O atom has moved 0.9 Å towards the defect's site. At a charge of −1, it has 3 O at 1.64 to 1.68 Å, where B had 3 O at 1.38 Å, and lies 0.8 Å off the site, and one O atom has moved 0.7 Å away from the defect's site.", "These energies put the crystal 10 meV per atom above its competing phases of other formulas, which is within the functional's error, so it is taken as level with them, which narrows the chemical potentials' range or fixes them.", "At a charge of 0 the defect can capture a hole from the valence-band top, which frees 4.72 eV. The atoms then move, by 5.0 amu^½ Å in mass-weighted distance, and give 2.18 eV to phonons, so the emission peaks at 2.54 eV. Of that relaxation, 0.31 eV is the correction for the cell's size, mostly for the ions' polarisation beyond it. The motion and its forces are only those within the cell. By the forces that set off that motion, the phonons' mean energy is 59 meV, and so the Huang–Rhys factor is 37. That makes the band 0.84 eV wide at half its height in the cold, and 0.93 eV at 300 K. The two states' parabolas cross 0.74 eV up, which is the classical barrier to capture without light. Any error in HSE06's gap passes into these energies. Stiff modes rule the phonons' mean energy, so the Huang–Rhys factor is a lower bound. The hole is taken from its band's edge, though by this method it first traps itself in this crystal, by 1.03 eV, which would lower the zero-phonon line by as much. In our tests in GaN, this method's emission peaks were 0.15 to 0.9 eV too low.", "O₂ is taken as no richer than at 1000 K and 1 bar, and all else is at 0 K. With the Fermi level less than 2.27 eV above the valence-band top its energy is below zero, so it would form until it had pushed the Fermi level back.", "Only the nearest neighbours are listed, so longer bonds may be left out. HSE06 often makes so wide a gap too narrow, by a few tenths of an eV or, in the widest, by over 2 eV, so levels may lie further from one edge or both than is given, and one just inside the true gap may be missed. The edges' error also passes into the formation energies of charged states, and of those with a shallow or localised carrier."], "on_the_method": {"known_error": "Twenty donors' levels were 0.15 eV from measured ones on average, but the seven deeper than 0.1 eV were 0.4 off and the worst 1.4; formation energies were 0.5 eV off for Schottky and Frenkel pairs, nearly all in halides, and a like calculation of neutral oxygen vacancies was 0.8 eV off."}}, "run_times": {"this_property": ["Our DFT code, r²SCAN single point (28 atoms, 24 k-points): 9 s on 4 vCPUs (Intel Xeon 6975P-C).", "Our DFT code, HSE06 single point with band energies (28 atoms, 24 k-points, bands at 1 k-point): 1.7 min on 16 vCPUs (AMD EPYC).", "Our DFT code, r²SCAN single point with band energies (28 atoms, 48 k-points, bands at 4 k-points): 30 s on 4 vCPUs (AMD EPYC).", "Our DFT code, r²SCAN DFPT Γ-point phonons, permittivity and Born charges with their ground state (28 atoms, 24 k-points, further k-points of its own for the field's response): 82 s on 16 vCPUs (AMD EPYC).", "pydefect, finite-size charge corrections, 12 runs: 2 to 3 s each on 4 vCPUs (AMD EPYC), summing to 29 s.", "Its runs, timed or not, include those on the perfect crystal, and any on an element, but not those behind its hull of competing phases."]}}